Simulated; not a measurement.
{"formula": "Cs2NpO2(SO4)2", "space_group": "P2_1/c", "property": "magnetic ground state among collinear orders", "method": {"name": "r²SCAN", "program": "dft", "known_error": "On compounds of Ce, Yb and the actinides in our tests, it told rightly whether a magnet has a net moment or is an antiferromagnet in 29 of 41, and gave moments to 30 of 43 that have no magnetic order."}, "notes": ["The moments are spins alone, and a site's is that within a sphere whose radius is about 0.4 of its atom's shortest bond.", "A label such as O5 counts that element's sites, in the structure's order.", "The values with spin–orbit coupling rest on a further run, with no atom moved and the spins started along c. All the others leave it out. A small change in an actinide's spin doesn't show that the coupling matters little.", "A partly filled 5f shell has several states in r²SCAN, and a calculation can end in one that is up to 0.1 eV per atom above the lowest, with another gap and another ranking of the magnetic orders.", "The moments on neptunium are the spins alone, without the orbital moment, which opposes the spin and is usually as large or larger. The real moments on neptunium, and their order, may be quite different, or they may vanish.", "r²SCAN puts the filled 5f levels of neptunium too high and the empty ones too low, so the real gap may be much wider than r²SCAN's, as it was by 1.5 to 2 eV in our tests of three dioxides.", "With spin–orbit coupling a gap in r²SCAN is usually too narrow, so it needn't be nearer the real one than the gap without."], "caution": "Some of these results are doubtful; see the notes after them.", "structure": {"cell": {"a": 10.812, "b": 9.035, "c": 13.049, "beta": 121.09}, "sites": [["Cs", "4e", 0.2117, 0.0993, 0.4305], ["Cs", "4e", 0.2707, 0.5761, 0.301], ["Np", "4e", 0.281, 0.0087, 0.1404], ["S", "4e", 0.0236, 0.7449, 0.4386], ["S", "4e", 0.485, 0.6867, 0.1401], ["O", "4e", 0.0201, 0.2021, 0.6807], ["O", "4e", 0.0938, 0.6436, 0.0316], ["O", "4e", 0.1058, 0.1876, 0.0581], ["O", "4e", 0.123, 0.6134, 0.4665], ["O", "4e", 0.2021, 0.5679, 0.7174], ["O", "4e", 0.3591, 0.0844, 0.0614], ["O", "4e", 0.3586, 0.2241, 0.2822], ["O", "4e", 0.4004, 0.7131, 0.6726], ["O", "4e", 0.4347, 0.6967, 0.0138], ["O", "4e", 0.4725, 0.5338, 0.1772]], "relaxed_in": "r²SCAN", "starting_structure": "a calculated one from the Materials Project"}, "values": {"magnetic_order": "ferromagnetic", "kind_of_order_is_decided_in_this_method": false, "net_moment_μB_per_formula_unit": 1.0, "magnetisation_T": 0.043, "site_moments_μB": {"Np": 0.8, "O5": -0.04, "O6": -0.04}, "with_spin_orbit": {"sizes_of_spin_moments_μB": {"Np": 0.74}, "net_spin_moment_μB_per_formula_unit": 0.93}, "without_it_on_the_same_k_points": {"sizes_of_spin_moments_μB": {"Np": 0.8}, "net_spin_moment_μB_per_formula_unit": 1.0}, "list_of_orders": [{"order": "parallel spins", "energy_meV_per_magnetic_atom": 0}, {"order": "spins opposed in all of the Np–Np pairs at 5.23 Å, none at 6.09 Å and all at 7.33 Å", "energy_meV_per_magnetic_atom": 0.0}, {"order": "spins opposed in none of the Np–Np pairs at 5.23 Å, half at 6.09 Å and all at 7.33 Å", "energy_meV_per_magnetic_atom": 0.1}, {"order": "spins opposed in half of the Np–Np pairs at 5.23 Å, half at 6.09 Å and half at 7.33 Å", "energy_meV_per_magnetic_atom": 0.1}]}, "ground_state": {"method": "r²SCAN", "program": "dft", "energy_above_hull_meV_per_atom": 0}, "notes_on_the_results": {"notes": ["By their coarse meshes of k-points, the list's energies can be several meV off.", "The lowest orders that were compared lie within 1 meV per magnetic atom of each other, so in this method the crystal would order only below about 10 K, if at all, unless other pairs of spins couple more strongly.", "The magnetic order is undecided, since the lowest states are too close to rank with confidence. One of them has opposed spins and no net moment, and the values are for another.", "This is the lowest state found from 14 collinear starts. The list's distances and energies, per Np, are from rougher runs with fewer k-points, on the structure relaxed from parallel spins. With the full k-points, and relaxed only where that promised a gain, the best other state lies within 0.1 meV per Np of it. The list leaves out further states, from +0.1 up.", "The ground state's band edges weren't searched for again with spin–orbit coupling, so its gap with that may be too wide."]}}